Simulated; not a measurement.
{"formula": "BaCeSe4", "space_group": "C2/m", "property": "magnetic ground state among collinear orders", "method": {"name": "r²SCAN+rVV10", "program": "dft", "known_error": "On compounds of Ce, Yb and the actinides in our tests, it told rightly whether a magnet has a net moment or is an antiferromagnet in 29 of 41, and gave moments to 30 of 43 that have no magnetic order. Its competing phases and elements may have used any of our builds. Put on one zero, their energies agreed within 0.13 meV per atom in nine of ten, but about one magnetic run in fifty ended in another state."}, "notes": ["The moments are spins alone, and a site's is that within a sphere whose radius is about 0.4 of its atom's shortest bond.", "r²SCAN leaves the 4f electron of trivalent Ce at the Fermi level, which can make an insulator a metal. A partly filled 4f shell has several states in r²SCAN, and a calculation can end in one that is up to 0.1 eV per atom above the lowest.", "The moment on Ce is the spin alone, without the orbital moment, which opposes the spin and is usually larger."], "caution": "Some of these results are doubtful; see the notes after them.", "values": {"magnetic_order": "antiferromagnetic", "kind_of_order_is_decided_in_this_method": true, "net_moment_μB_per_formula_unit": 0.0, "site_moments_μB": {"Ce": [0.5, -0.5]}, "list_of_orders": [{"order": "the ground state's order (spins opposed in none of the Ce–Ce pairs at 4.24 Å, half at 4.49 Å and all at 5.82 Å)", "energy_meV_per_magnetic_atom": -7.9}, {"order": "spins opposed in all of the Ce–Ce pairs at 4.24 Å, half at 4.49 Å and all at 5.82 Å (0.3 μB on Ce)", "energy_meV_per_magnetic_atom": -7.7}, {"order": "no moments", "energy_meV_per_magnetic_atom": 0}]}, "structure": {"cell": {"a": 15.477, "b": 5.745, "c": 9.972, "beta": 130.28}, "sites": [["Ba", "4i", 0.1029, 0, 0.4042], ["Ce", "4i", 0.3627, 0, 0.9961], ["Se", "4i", 0.0889, 0, 0.0341], ["Se", "4i", 0.3883, 0, 0.728], ["Se", "8j", 0.1441, 0.2538, 0.7454]], "relaxed_in": "r²SCAN+rVV10", "starting_structure": "a calculated one, made by putting other elements into a structure from the Materials Project or the Crystallography Open Database and relaxing it with the learned potential PET-OMat"}, "ground_state": {"method": "r²SCAN+rVV10", "program": "dft", "energy_above_hull_meV_per_atom": 0}, "notes_on_the_results": {"notes": ["By their coarse meshes of k-points, the list's energies can be several meV off.", "Spins are parallel out to 4.20 Å, and opposed in half of the Ce–Ce pairs at 4.56 Å and in all at 5.75 Å. The spins form (110) layers 1.4 to 3.7 Å apart, two up and two down. The pairs that Se bridges at over 140° are Ce–Se–Ce at 5.75 Å (143°), all opposed. Only some starts reach its moments, and DFT often gives such a metal moments that the real one lacks, so this one's may not be real.", "This is the lowest state found from 14 collinear starts. The list's distances and energies, per Ce, are from rougher runs with fewer k-points, on the structure relaxed from parallel spins. With the two compared states relaxed and with the full k-points, this state lies 28 meV per Ce below the state without moments.", "This order ends lower than in the list, after a relaxation that strains the crystal by up to 1.3% and shifts atoms by up to 0.04 Å."]}}